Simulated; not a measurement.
{"fragment": "C2H4", "formula": "C2H4", "face": "TiSi(210)", "about": "Part of a network of reactions for the thermal atomic layer deposition of TiSi on itself. The slab was cut from the crystal at rev-vdW-DF2's lattice (a = 6.520, b = 3.632, c = 4.994 Å), and is 8.2 Å thick, with its lowest 56% of atoms held and Si outermost. In rev-vdW-DF2 it had the lowest surface energy of 38 endings of 9 low-index faces that aren't polar, each in its smallest cell, at chemical potentials midway between those of the film's equilibria with its two neighbouring solids. In rev-vdW-DF2's tests of this slab with Cl, CO and an adatom, a finer k-mesh than the energies' moved an energy of adsorption by up to 0.005 eV (0.3%), a wider cell (where the site was the same) by 0.006 eV (0.4%), and more held layers by 0.03 eV (1.6%), where the percentages are of those energies' mean size.", "method": "Plane-wave PAW DFT. rev-vdW-DF2 made the structures and vibrations, from starts that learned potentials proposed, and r²SCAN+rVV10, optB88-vdW and RPBE are single points on those structures. optB88-vdW is close kin to rev-vdW-DF2, so their agreement shows little, and RPBE has no dispersion, so it binds large fragments too weakly. A star marks what is adsorbed. Each fragment is alone in its cell on a clean face, where a film that grows is crowded and rough. Energies are electronic, with no zero-point energy unless they say so. The slab is Ti32Si32, with its lowest 36 atoms held, in a cell of 0.97 nm² by 25 Å, with a dipole correction. Its k-mesh is 2×2 shifted for structures and 3×3 shifted for energies, which are extrapolated from a Gaussian smearing of 0.2 eV. Each energy had a search for lower electronic states. rev-vdW-DF2's also tested for a magnet, and the other methods have spin only where it found one. Free molecules and solids were relaxed in rev-vdW-DF2 too, in cells and meshes of their own, and each method has one cutoff for them and the slab. Atoms count as bonded within 1.22 times the sum of their covalent radii plus 0.1 Å, and hollows of different stacking aren't told apart. Wavenumbers are with the slab held still, so by the reduced mass the stretch of a bond to one of its atoms is too low, by up to about half where that atom is much the lighter.", "search": "The learned potential PET-MAD relaxed 40 starts, which were made by docking it at random sites. It then tried 16 changes to the lowest. Another learned potential relaxed 96 more starts. DFT relaxed 5 of the proposed structures.", "known_errors": ["Against 9 binding energies of H, O and small molecules on Ru, Rh and Ir, derived from measurements, the mean absolute error was 0.33 eV (29% of the mean size) in rev-vdW-DF2, 0.49 (43%) in r²SCAN+rVV10, 0.33 (29%) in optB88-vdW and 0.29 (25%) in RPBE. In rev-vdW-DF2, all of them were too strong. RPBE's error is mostly that of NH₃ and two alkanes, which it binds too weakly or not at all. In rev-vdW-DF2, 7 differences between them of over 0.2 eV (0.61 on average) were 25% off, and 100% had the right sign. So rev-vdW-DF2 missed our pass mark (0.2 eV and 25%, with differences under 50% off and 85% right in sign). Trends between faces are barely tested. No measured case had a halogen, a precursor or a large ligand, or was on Mo or a compound.", "A random 75 early fragments were searched again, about three times as hard and from another seed. In rev-vdW-DF2 that found a state over 0.1 eV lower (3% of a mean formation energy) in 6 of them, by at most 0.8 eV. The larger ones among them had had about 50 to 65 starts on PET-MAD, where later ones have 112."], "adsorption_energy_eV": {"reaction": "C2H4(g) → C2H4*", "rev-vdW-DF2": -0.77, "r²SCAN+rVV10": -0.85, "optB88-vdW": -0.72, "RPBE": 0.0, "range": "0.85 eV, 145% of their mean size (0.13 eV without RPBE)", "signs": "too near zero to tell"}, "formation_energy_eV": {"reaction": "2 CH4(g) → C2H4* + 2 H2(g)", "rev-vdW-DF2": 1.58, "r²SCAN+rVV10": 1.77, "optB88-vdW": 1.6, "RPBE": 2.42, "range": "0.84 eV, 46% of their mean size (0.19 eV without RPBE)", "signs": "agree"}, "desorption": {"about": "Whole, by detailed balance with an ideal gas, assuming that every collision sticks with no barrier, on 15 sites a nm². It may react sooner. The adsorbate's atoms vibrate harmonically on a rigid slab, with imaginary modes and those under 50 cm⁻¹ raised to that, which understates the entropy of what is loosely bound.", "°C": [200, 300, 400], "rev-vdW-DF2_zero_point_change_on_adsorbing_eV": 0.0, "free_energy_of_adsorption_at_10_Pa_eV": {"rev-vdW-DF2": [0.42, 0.67, 0.91], "r²SCAN+rVV10": [0.34, 0.59, 0.84], "optB88-vdW": [0.47, 0.72, 0.97]}, "log10_rate_constant_per_s": {"rev-vdW-DF2": [8.7, 10.0, 11.0], "r²SCAN+rVV10": [7.8, 9.3, 10.4], "optB88-vdW": [9.2, 10.5, 11.4], "range": [1.4, 1.2, 1.0]}, "unbound_at_this_structure_or_too_weakly_bound_for_a_rate_in": ["RPBE"]}, "in_rev-vdW-DF2": {"bonded": "C to 1 Si and 2 Ti; H to 1 Ti; C to 1 Ti", "bonds_to_the_slab_Å": {"C1–Si(s)": [2.15], "C1–Ti(s)": [2.42, 2.62], "H3–Ti(s)": [2.14], "C4–Ti(s)": [2.14]}, "own_bonds_Å": {"C1–H2": 1.1, "C1–H3": 1.13, "C1–C4": 1.48, "C4–H5": 1.09, "C4–H6": 1.1}, "bader_charge_e": -0.79, "bader_charges_e": {"C1": -0.55, "H2": 0.05, "H3": -0.03, "C4": -0.31, "H5": 0.03, "H6": 0.02}, "work_function_eV": {"clean": 4.59, "with_it": 4.32}, "d_band_centre_of_the_bonded_atoms_when_clean_eV": 1.05, "largest_move_of_a_slab_atom_Å": 0.18, "wavenumbers_cm-1": "120 186 235 297 436 479 647 775 903 1018 1077 1168 1351 1372 2659 2924 2994 3076", "poses_and_their_eV_above_it_on_the_structures_mesh": [["C to 1 Si and 2 Ti; H to 1 Ti; C to 1 Ti", 0.0], ["C to 1 Ti (×2)", 0.04], ["C to 1 Ti (×2)", 0.05]], "structure_Å": "C1 0.00 0.00 1.37; H2 0.88 0.06 2.03; H3 -0.38 1.06 1.30; C4 -1.01 -0.99 1.81; H5 -1.98 -0.59 2.10; H6 -0.63 -1.76 2.50; Ti(s) -0.28 1.44 -0.80; Ti(s) -0.89 -1.57 -0.25; Si(s) 1.47 -0.66 -0.06"}, "run_times": ["a search for a fragment's poses with the learned potential PET-MAD (70 atoms): 132 s on 16 vCPUs (AMD EPYC).", "relaxations with a learned potential, and not DFT (70 atoms): 13 s on one shared H100.", "rev-vdW-DF2 relaxation of a slab, 6 runs (64 to 70 atoms): 52 to 128 s each on 16 vCPUs (AMD EPYC, Intel Xeon).", "rev-vdW-DF2 single point on a slab, with a search for lower electronic states, 4 runs (64 to 70 atoms): 60 to 622 s each on 16 vCPUs (AMD EPYC, Intel Xeon).", "r²SCAN+rVV10 single point on a slab, with a search for lower electronic states, 2 runs (64 to 70 atoms): 134 to 346 s each on 16 vCPUs (AMD EPYC, Intel Xeon).", "optB88-vdW single point on a slab, with a search for lower electronic states, 2 runs (64 to 70 atoms): 38 to 72 s each on 16 vCPUs (AMD EPYC, Intel Xeon).", "RPBE single point on a slab, with a search for lower electronic states, 2 runs (64 to 70 atoms): 32 to 35 s each on 16 vCPUs (AMD EPYC, Intel Xeon).", "rev-vdW-DF2 force constants of an adsorbate by finite differences in the DFT code (70 atoms): 629 s on 16 vCPUs (AMD EPYC)."]}